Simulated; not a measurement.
{"material": "amorphous SiO₂/largely crystalline HfO₂ with an oxide layer of 75% Sc and 25% La", "family": "dipole layers between amorphous silica and largely crystalline hafnia", "design": {"dopant": "La", "codopant": "Sc", "share": 75}, "added_cations_1e14_per_cm2": {"La": 1.81, "Sc": 5.44}, "method": "Learned potentials made this structure. NEP89 quenched the two films, and PET-MAD relaxed them, and then, with every mass set to 25 u, melted the middle of the stack at 5000 K, held it at 3200 K for 4.5 ps, cooled it to 1400 K in 9 ps and then to 100 K, and relaxed it. r²SCAN at 500 eV (PAW, Γ point, dipole correction) then relaxed it for up to 12 steps, towards 0.12 eV/Å. Atoms tagged 0 stayed where the potentials put them, and those tagged 2 moved as one body. The undoped stacks' and crystalline oxides' values were calculated beforehand in the DFT code, with the same PAW files. A threshold shift is the vacuum step of a blank, which is the same stack with a layer of HfO₂, less this stack's.", "check_against_measurements": "This method missed its check: for six elements, differences between mean shifts were 0.32 V off, where 0.25 was allowed and predicting no change gives 0.44. That supports a large change's direction, and not its size. The other quantities are unchecked. Measured with Sc alone, in other stacks: −0.05 V for a whole film of its oxide, with fixed charge taken out (Adachi et al., ECS Transactions 11(4), 157, 2007).", "limits": "There is no silicon channel, gate metal or fixed charge, and the layer was put at the interface by hand. The potentials have no explicit long-range electrostatics. PET-MAD's energies favour large dipoles more than r²SCAN's do, so it probably exaggerates differences between layers. The slab's free faces can set its gap. The melt's height is fixed by an assumed volume for each oxide, which the added thickness mostly repeats.", "note": "This is one small glass. Its step scatters from glass to glass by 0.6 to 1.2 V, depending on the layer, so only the mean of many is a prediction. A state's shares are as the DFT code divides it among the atoms, and another division would give other shares.", "zero_of_the_shifts": "The blank only adds HfO₂ to HfO₂, which should shift nothing, yet its vacuum step lies 0.26 ± 0.05 V from that of the stack with no layer, for an unknown cause. So the zero of these shifts is unsure by about that much, and those from the blank were mostly more negative than the measured ones.", "threshold_shift_of_all_cells_V": {"mean": -0.344, "standard_error": 0.061, "cells": 128, "mean_from_the_stack_with_no_layer": -0.079}, "r2SCAN": {"vacuum_step_hafnia_less_silica_eV": -1.579, "slab_gap_eV": 4.499, "highest_filled_state_shares": {"O": 0.97, "Si": 0.03, "Hf": 0.0, "Sc": 0.0, "La": 0.0}, "lowest_empty_state_shares": {"O": 0.38, "Si": 0.0, "Hf": 0.52, "Sc": 0.06, "La": 0.03}, "threshold_shift_V": 0.524, "largest_force_left_eV_per_angstrom": 0.044, "dopants": {"La": {"effective_coordination_number": 5.14, "oxygen_bond_angstrom": 2.429, "share_of_its_oxygens_on_Si": 0.56, "share_of_its_oxygens_on_Hf": 0.44}, "Sc": {"effective_coordination_number": 4.71, "oxygen_bond_angstrom": 2.047, "share_of_its_oxygens_on_Si": 0.29, "share_of_its_oxygens_on_Hf": 0.67}}, "Si_O_Si_bridges": 43, "oxygens_on_one_Si": 10, "O_O_bonds": 0}, "structure_from_the_learned_potentials": {"cell_angstrom": [10.5, 10.5, 29.0], "elements": "O Si O O O Si Si Si Si O O Si O O Si O O Si O O O Si O O O O O Si Si Si O O O O O Si O Si O Si O O O Si Si O O O Si Si O O Si O Si O O O O O O Si O O Si O O O O O O Si Hf O O Hf O Hf O Hf O O Hf O Hf O O O O O Hf Hf Hf O O Hf O O O Hf O Hf O Hf O O O O Hf Hf Hf Hf O Hf O O O Hf O O O O O Hf O Hf O O O O Hf O O O O Hf O O O O O Hf O O O Sc La O O O O O Sc Sc Sc Sc O Sc O O O O La O", "tags": "00010110100001111010110111100011010001011100000110011110100001100101011122221121112222111111222122112222111122111222211221212211111221112122221111111111111111111111", "positions_angstrom": [[9.705, 2.914, 5.3], [5.353, 4.503, 6.711], [2.316, 9.972, 5.825], [7.528, 3.761, 11.114], [0.91, 6.389, 7.641], [9.725, 7.323, 13.665], [2.273, 1.438, 13.865], [0.956, 6.766, 6.041], [1.555, 6.711, 11.832], [6.154, 0.969, 7.906], [7.594, 1.298, 5.738], [10.492, 2.656, 8.45], [0.578, 3.699, 7.355], [6.749, 7.889, 10.273], [2.578, 4.338, 13.471], [1.45, 6.835, 10.207], [1.801, 9.968, 10.35], [9.18, 1.547, 6.077], [5.355, 10.195, 10.124], [6.654, 5.392, 6.332], [9.76, 4.086, 16.334], [1.46, 9.58, 11.898], [1.204, 1.643, 8.828], [10.324, 9.491, 12.05], [5.578, 8.953, 12.383], [2.601, 2.769, 12.982], [9.247, 8.43, 9.889], [7.882, 5.614, 7.337], [3.874, 9.891, 6.361], [2.011, 6.292, 8.826], [0.056, 6.634, 12.429], [8.257, 7.862, 13.309], [5.508, 2.968, 6.194], [2.519, 5.492, 12.286], [10.183, 0.298, 5.727], [0.75, 9.684, 6.29], [4.953, 0.424, 5.659], [8.129, 7.316, 9.605], [9.308, 1.839, 7.675], [4.146, 3.801, 9.442], [9.883, 0.376, 9.935], [4.857, 4.095, 10.918], [0.666, 5.363, 5.218], [6.073, 1.426, 6.341], [3.725, 6.947, 6.524], [9.153, 5.271, 6.492], [5.13, 4.514, 8.332], [2.707, 4.684, 9.275], [6.127, 4.108, 11.943], [10.303, 4.247, 6.034], [4.221, 5.457, 6.066], [9.814, 3.496, 9.698], [0.838, 0.13, 9.232], [7.741, 10.108, 11.295], [8.466, 4.389, 9.959], [3.804, 10.355, 7.926], [6.142, 3.075, 13.206], [2.442, 7.147, 5.588], [4.506, 8.368, 6.287], [0.769, 9.697, 7.924], [0.193, 8.203, 5.824], [6.342, 9.3, 11.029], [0.988, 1.654, 14.841], [7.91, 7.113, 7.988], [4.909, 0.551, 8.875], [2.166, 8.167, 12.269], [7.689, 4.542, 8.558], [4.252, 2.116, 9.284], [3.37, 6.848, 8.12], [2.009, 0.199, 12.876], [8.704, 5.968, 10.318], [9.238, 9.728, 10.856], [0.862, 6.546, 23.343], [0.853, 2.544, 21.775], [0.861, 5.069, 21.959], [4.359, 1.292, 23.356], [10.28, 1.823, 17.93], [9.884, 1.91, 15.981], [2.611, 5.396, 23.775], [0.796, 2.533, 19.618], [6.12, 8.891, 20.035], [9.754, 10.34, 16.456], [6.109, 3.956, 22.249], [6.111, 0.144, 23.782], [0.858, 1.289, 23.355], [7.857, 10.323, 21.961], [4.767, 0.695, 18.863], [4.481, 8.743, 17.965], [2.733, 8.95, 20.094], [0.912, 4.249, 18.297], [0.612, 8.848, 16.347], [6.152, 4.844, 18.363], [7.86, 6.545, 23.346], [4.356, 7.793, 21.768], [0.859, 10.324, 21.954], [9.434, 4.94, 18.305], [2.608, 2.586, 23.73], [7.855, 2.546, 21.77], [6.382, 5.547, 12.709], [9.425, 10.388, 18.606], [6.112, 7.835, 23.723], [7.859, 1.294, 23.354], [4.36, 10.32, 21.966], [2.609, 3.954, 22.254], [2.595, 3.733, 20.139], [2.49, 9.492, 16.359], [9.649, 1.192, 20.163], [6.084, 4.688, 16.156], [6.109, 9.207, 22.251], [9.608, 9.21, 22.24], [6.137, 9.981, 18.084], [2.815, 4.935, 18.349], [0.282, 8.24, 14.512], [4.36, 6.54, 23.35], [2.603, 7.838, 23.721], [9.602, 2.59, 23.732], [7.855, 7.795, 21.761], [0.808, 7.728, 19.579], [2.543, 5.627, 16.47], [9.61, 5.4, 23.773], [4.359, 5.069, 21.96], [2.52, 6.534, 19.53], [9.61, 7.841, 23.71], [4.45, 7.532, 19.604], [4.356, 2.542, 21.77], [2.608, 9.206, 22.246], [5.002, 7.629, 14.913], [4.575, 6.138, 17.958], [9.529, 3.79, 20.069], [6.129, 6.302, 19.902], [7.86, 7.514, 19.614], [9.611, 0.146, 23.771], [6.11, 5.394, 23.774], [9.551, 8.932, 20.127], [4.356, 3.586, 18.054], [7.973, 2.42, 19.729], [2.605, 0.144, 23.774], [0.332, 7.081, 17.374], [7.859, 5.073, 21.958], [0.862, 7.795, 21.757], [6.106, 2.586, 23.725], [9.608, 3.958, 22.254], [6.128, 3.455, 20.045], [0.827, 9.445, 18.407], [9.714, 6.441, 19.723], [4.43, 5.887, 15.781], [7.929, 4.454, 14.641], [5.687, 0.013, 16.167], [7.854, 3.638, 18.137], [3.91, 4.511, 14.389], [2.316, 1.353, 19.205], [1.198, 4.522, 14.254], [0.626, 5.475, 15.799], [6.325, 7.441, 13.327], [4.162, 2.368, 19.687], [4.219, 9.507, 15.351], [7.8, 6.143, 18.022], [2.922, 10.115, 18.464], [7.573, 0.903, 18.514], [9.456, 6.13, 14.748], [8.092, 2.241, 15.223], [3.631, 0.97, 14.668], [5.436, 2.365, 15.246], [7.94, 8.905, 18.126]]}, "structure_after_r2SCAN": {"cell_angstrom": [10.5, 10.5, 29.0], "elements": "O Si O O O Si Si Si Si O O Si O O Si O O Si O O O Si O O O O O Si Si Si O O O O O Si O Si O Si O O O Si Si O O O Si Si O O Si O Si O O O O O O Si O O Si O O O O O O Si Hf O O Hf O Hf O Hf O O Hf O Hf O O O O O Hf Hf Hf O O Hf O O O Hf O Hf O Hf O O O O Hf Hf Hf Hf O Hf O O O Hf O O O O O Hf O Hf O O O O Hf O O O O Hf O O O O O Hf O O O Sc La O O O O O Sc Sc Sc Sc O Sc O O O O La O", "tags": "00010110100001111010110111100011010001011100000110011110100001100101011122221121112222111111222122112222111122111222211221212211111221112122221111111111111111111111", "positions_angstrom": [[9.705, 2.914, 5.3], [5.353, 4.503, 6.711], [2.316, 9.972, 5.825], [7.511, 3.732, 11.092], [0.91, 6.389, 7.641], [9.667, 7.206, 13.652], [2.224, 1.326, 13.858], [0.956, 6.766, 6.041], [1.498, 6.615, 11.812], [6.154, 0.969, 7.906], [7.594, 1.298, 5.738], [10.492, 2.656, 8.45], [0.578, 3.699, 7.355], [6.734, 7.872, 10.308], [2.513, 4.213, 13.409], [1.389, 6.783, 10.195], [1.791, 9.934, 10.349], [9.18, 1.547, 6.077], [5.355, 10.188, 10.121], [6.654, 5.392, 6.332], [9.693, 3.92, 16.268], [1.435, 9.49, 11.879], [1.204, 1.643, 8.828], [10.302, 9.434, 12.032], [5.58, 8.971, 12.409], [2.528, 2.636, 12.936], [9.222, 8.428, 9.867], [7.882, 5.614, 7.337], [3.874, 9.891, 6.361], [2.011, 6.292, 8.826], [0.0, 6.535, 12.412], [8.198, 7.741, 13.294], [5.508, 2.968, 6.194], [2.449, 5.377, 12.232], [10.183, 0.298, 5.727], [0.75, 9.684, 6.29], [4.953, 0.424, 5.659], [8.11, 7.307, 9.61], [9.308, 1.839, 7.675], [4.131, 3.791, 9.421], [9.886, 0.372, 9.939], [4.831, 4.066, 10.903], [0.666, 5.363, 5.218], [6.073, 1.426, 6.341], [3.725, 6.947, 6.524], [9.153, 5.271, 6.492], [5.13, 4.514, 8.332], [2.702, 4.68, 9.257], [6.098, 4.036, 11.917], [10.303, 4.247, 6.034], [4.221, 5.457, 6.066], [9.813, 3.495, 9.7], [0.839, 0.126, 9.234], [7.737, 10.101, 11.295], [8.458, 4.38, 9.957], [3.804, 10.355, 7.926], [6.117, 2.966, 13.138], [2.442, 7.147, 5.588], [4.506, 8.368, 6.287], [0.769, 9.697, 7.924], [0.193, 8.203, 5.824], [6.335, 9.3, 11.041], [0.93, 1.531, 14.821], [7.91, 7.113, 7.988], [4.909, 0.551, 8.875], [2.122, 8.065, 12.25], [7.689, 4.542, 8.558], [4.242, 2.107, 9.267], [3.37, 6.848, 8.12], [2.006, 0.057, 12.9], [8.673, 5.958, 10.329], [9.229, 9.715, 10.84], [0.787, 6.353, 23.279], [0.779, 2.351, 21.711], [0.787, 4.876, 21.895], [4.285, 1.099, 23.291], [10.144, 1.7, 17.895], [9.801, 1.763, 15.933], [2.537, 5.203, 23.711], [0.726, 2.365, 19.554], [6.042, 8.718, 19.969], [9.678, 10.205, 16.42], [6.035, 3.762, 22.185], [6.037, -0.049, 23.718], [0.784, 1.096, 23.291], [7.783, 10.13, 21.897], [4.68, 0.516, 18.786], [4.408, 8.565, 17.881], [2.67, 8.777, 20.023], [0.848, 4.085, 18.225], [0.548, 8.729, 16.307], [6.086, 4.676, 18.307], [7.786, 6.352, 23.282], [4.282, 7.6, 21.704], [0.785, 10.131, 21.89], [9.363, 4.753, 18.249], [2.534, 2.393, 23.665], [7.78, 2.353, 21.705], [6.341, 5.456, 12.72], [9.34, 10.219, 18.56], [6.038, 7.642, 23.659], [7.784, 1.101, 23.289], [4.286, 10.127, 21.902], [2.535, 3.761, 22.189], [2.528, 3.558, 20.076], [2.421, 9.36, 16.306], [9.582, 1.015, 20.115], [6.034, 4.535, 16.097], [6.035, 9.014, 22.187], [9.534, 9.017, 22.175], [6.062, 9.798, 18.03], [2.756, 4.764, 18.29], [0.217, 8.146, 14.472], [4.286, 6.347, 23.286], [2.529, 7.645, 23.656], [9.528, 2.397, 23.667], [7.781, 7.602, 21.696], [0.744, 7.554, 19.5], [2.502, 5.418, 16.409], [9.536, 5.208, 23.709], [4.284, 4.876, 21.896], [2.451, 6.361, 19.47], [9.536, 7.648, 23.646], [4.376, 7.364, 19.532], [4.282, 2.349, 21.706], [2.534, 9.013, 22.181], [4.92, 7.496, 14.847], [4.506, 5.972, 17.903], [9.462, 3.622, 20.014], [6.058, 6.132, 19.84], [7.798, 7.337, 19.547], [9.536, -0.047, 23.707], [6.036, 5.201, 23.71], [9.472, 8.751, 20.066], [4.299, 3.419, 17.997], [7.908, 2.25, 19.668], [2.531, -0.049, 23.71], [0.325, 6.943, 17.312], [7.785, 4.88, 21.894], [0.788, 7.602, 21.693], [6.032, 2.394, 23.66], [9.533, 3.764, 22.19], [6.06, 3.283, 19.989], [0.749, 9.298, 18.364], [9.657, 6.269, 19.644], [4.38, 5.726, 15.71], [7.888, 4.344, 14.571], [5.646, -0.158, 16.111], [7.778, 3.46, 18.074], [3.86, 4.389, 14.299], [2.239, 1.197, 19.12], [1.133, 4.399, 14.191], [0.59, 5.307, 15.769], [6.258, 7.37, 13.274], [4.095, 2.193, 19.62], [4.158, 9.362, 15.306], [7.74, 5.971, 17.968], [2.849, 9.956, 18.394], [7.476, 0.715, 18.501], [9.422, 6.017, 14.744], [8.014, 2.099, 15.174], [3.57, 0.875, 14.686], [5.441, 2.182, 15.182], [7.871, 8.727, 18.063]]}, "run_times": ["melt and quench of 2 cells with the learned potential PET-MAD, 64 runs (164 atoms): 1,986 to 5,424 s each on 4 vCPUs (AMD EPYC, Intel Xeon).", "r²SCAN relaxation, 128 runs (164 atoms): 110 to 802 s each on 16 vCPUs (AMD EPYC, Intel Xeon).", "HSE06 single point, 4 runs (164 atoms): 373 to 626 s each on 16 vCPUs (AMD EPYC, Intel Xeon)."]}